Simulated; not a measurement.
{"formula": "ScRuSb", "space_group": "P-62m", "property": "optical response and colour of a metal", "method": {"name": "r²SCAN", "program": "dft", "known_error": "In our tests on 21 metals, its reflectance near 633 nm missed the measured one by 4 percentage points in the median, but by 19 to 28 in copper, TiN and AuAl₂, and in an earlier test by 38 in VN."}, "notes": ["The spectrum is that of independent particles, without local fields or spin–orbit coupling. The free electrons' damping isn't calculated, but taken as 0.1 eV. The transitions between bands are smeared by 0.1 eV, and their lifetimes, which would smooth peaks and dips, are left out.", "A reflectance is a flat surface's at normal incidence, and the colour is that of its mirror reflection in daylight. They and ε are means over polarisations. The film is free-standing and has that mean ε, and the sunlight is AM1.5G. The sphere is far smaller than the wavelength, and a value for a range is a mean over photon energy. The dip is the lowest clear local minimum from 390 to 750 nm, and its place is only rough.", "The lowest plasmon is taken as the first energy at which ε₁ rises through zero with an ε₂ under 2, or under 5 if that zero is sharp. The strongest peak of energy loss can lie far higher. Over 8 eV ε₁ often grazes zero, so the plasmon can be many eV wide, and another zero could have counted. Its energy hasn't been tested against measurement."], "caution": "Some of these results are doubtful; see the notes after them.", "values": {"unscreened_plasma_energy_of_free_electrons_eV": 3.63, "least_unscreened_plasma_energy_over_polarisations_eV": 1.45, "polarisation_of_plasmon_and_onset": "along c", "lowest_plasmon_eV": 18.28, "interband_onset_eV": null, "reflectance_percent": {"450 nm": 49, "550 nm": 49, "633 nm": 46, "650 nm": 45}, "permittivity_at_633_nm": {"ε1": 11, "ε2": 17}, "dip_in_reflectance": {"wavelength_nm": 660, "reflectance_percent": 45}, "interband_ε2": {"0.5 eV": 9.3, "0.75 eV": 24, "1 eV": 18, "1.25 eV": 18, "1.5 eV": 18, "2 eV": 17, "3 eV": 17, "5 eV": 8.1}, "colour_CIELAB": {"L*": 75, "a*": -2, "b*": -1, "C*": 3}, "sunlight_absorbed_by_an_opaque_piece_percent": 48, "daylight_through_a_10_nm_film_percent": 22, "width_of_hyperbolic_range_eV": 0.43, "absorption_of_a_small_sphere_in_water_um2_per_um3": {"400 to 700 nm": 12, "700 to 1350 nm": 5.9}, "mean_interband_ε2_from_800_to_2500_nm": 18}, "structure": {"cell": {"a": 6.975, "c": 4.018}, "sites": [["Sc", "3f", 0.416, 0, 0], ["Ru", "3g", 0.7569, 0, 0.5], ["Sb", "1a", 0, 0, 0], ["Sb", "2d", "1/3", "2/3", 0.5]], "relaxed_in": "r²SCAN", "starting_structure": "a calculated one from the Alexandria database"}, "ground_state": {"method": "r²SCAN", "program": "dft", "energy_above_hull_meV_per_atom": 68, "magnetic_order": "none"}, "notes_on_the_results": {"notes": ["The free electrons' plasma energy is 3.63 eV (1.5 across c and 5.9 along c). The plasmon is given for light polarised along c, where the crystal conducts best. That polarisation's ε₁ first rises through zero at 1.46 eV, but with an ε₂ of 11 that is too damped to count as a plasmon. The lowest zero that is sharp, or has little loss, is the plasmon at 18.28 eV.", "Up to 8 eV, the mean ε₂ of the transitions between bands has local peaks of 25 at 0.8 eV, 21 at 2.4 eV and 10 at 5.4 eV. For light polarised along c, the ε₂ of the transitions between bands is already over 1 at 0.3 eV, the lowest energy that is looked at, so no onset is given. A clear window, in which it stays under 1 just above the plasmon, is looked for only where the plasmon lies under 5 eV.", "At 633 nm, depending on the polarisation, it reflects 48% across c and 41% along c, a contrast of 6 points by the unrounded values.", "The absorption of a small sphere of it in water has no strong, clear peak between 0.5 and 5 eV, but rises to 47 μm² per μm³ by 5 eV. The sphere's plasmon needs ε₁ near −3.5 and a small ε₂.", "From 0.32 eV to 0.75 eV the crystal is hyperbolic: ε₁ is negative for one polarisation and positive for another, and in both larger in size than ε₂. The loss matters least at 0.52 eV, where ε is 33 + 11i across c and −108 + 34i along c. Its lower end is set by the positive ε₁, and just beyond it ε is 14 + 15i across c. Its upper end is set by the positive ε₁, and just beyond it ε is 31 + 31i across c.", "Its free electrons move almost only along one direction. Such a metal often opens a gap by a Peierls distortion, which needs a larger cell or less symmetry than the relaxation allows."]}, "run_times": {"this_property": ["r²SCAN single point with independent-particle optics (9 atoms, 539 k-points, 145 bands, k·p interpolation between the k-points): 99 s on 4 vCPUs (AMD EPYC)."]}}